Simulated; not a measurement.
{"formula": "FeAl2O4", "space_group": "I4_1/amd", "property": "an error bar on a formation energy", "method": {"name": "BEEF-vdW's ensemble, starting from the crystal as relaxed in r²SCAN+U (U = 2.5 eV on Fe)", "program": "VASP 6.6.1", "settings": {"compare": "elements"}, "run_in": "BEEF-vdW", "as_run": ["Energies in BEEF-vdW, by VASP. Each spread is one standard deviation over its ensemble of functionals, with the structures and densities held.", "The crystal was relaxed again in BEEF-vdW, from its ground state's magnetic order, and its volume grew by 3.0%."], "by_quantity": ["formation energy: BEEF-vdW, with its ensemble's spread"], "in_general": "The crystal, its elements and competing phases are relaxed in BEEF-vdW, which has an ensemble of variants (Wellendorff et al., 2012). All variants are GGAs with the same dispersion, so their spread misses shared errors. Of our 124 nonmagnetic compounds, 65% had a measured enthalpy within one spread. BEEF-vdW's formation enthalpies averaged 0.18 eV per atom too shallow for insulators, 0.12 for carbides, nitrides and borides, and about right for intermetallics. VASP gives the energies, their parts, forces and stresses, and ASE makes the ensemble's members from the parts. Our own scripts step the structures to their minima, take differences between phases, and work out the members' spread and shares."}, "notes": ["Energies in BEEF-vdW, by VASP. Each spread is one standard deviation over its ensemble of functionals, with the structures and densities held.", "It wasn't set against any competing phase.", "BEEF-vdW is run without the Hubbard U that the ground state had on Fe, so a partly filled shell's gap may shrink or close.", "All the ensemble's functionals are GGAs, so its spread leaves out what a U or exact exchange would do to d or f electrons with moments. Our 124 test compounds had no moments."], "values": {"formation_energy_in_BEEF-vdW_in_eV_per_atom": -2.436, "spread_of_the_formation_energy_over_BEEF-vdW's_ensemble_in_eV_per_atom": 0.345}, "structure": {"origin_choice": 2, "cell": {"a": 5.715, "c": 8.294}, "sites": [["Fe", "4a", 0, 0.75, 0.125], ["Al", "8d", 0, 0, 0.5], ["O", "16h", 0, 0.0284, 0.2682]], "relaxed_in": "r²SCAN+U (U = 2.5 eV on Fe)", "starting_structure": "a calculated one from the Materials Project"}, "notes_on_the_results": {"notes": ["The crystal was relaxed again in BEEF-vdW, from its ground state's magnetic order, and its volume grew by 3.0%.", "Formation energy: −2.436 eV per atom, with a spread of 0.345, from ferromagnetic bcc Fe (space group Im-3m), fcc Al (space group Fm-3m) and O₂ molecules."], "on_the_method": {"uncertainty_of_the_calculation": {"formation energy": "0.35 eV per atom"}}}, "run_times": {"this_calculation": ["VASP, BEEF-vdW single point, 2 runs (14 atoms, spin-polarised): 49 s (75 k-points, light settings) and 1.9 min (6×6×6 k-mesh) on 16 vCPUs.", "The learned potential PET-OMat, finite-difference Hessian to precondition DFT's relaxation, 2 runs (14 atoms): 9 to 10 s each on 4 vCPUs (Intel Xeon).", "VASP, BEEF-vdW relaxation, 2 runs (14 atoms, spin-polarised): 3.0 min (5×5×5 k-mesh, 3 steps) and 5.5 min (75 k-points, 5 steps) on 16 vCPUs.", "VASP, BEEF-vdW single point with its error ensemble, 4 runs: from 16 s (1 atom, 19×19×19 k-mesh) to 4.4 min (2 atoms, 1 k-point, spin-polarised) on 16 vCPUs, summing to 6.4 min.", "Together these used 4.7 vCPU-hours."]}}